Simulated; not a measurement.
{"formula": "Cu(IO3)(OH)", "space_group": "Pnma", "property": "Bader charges", "method": {"name": "r²SCAN+rVV10, with Bader's analysis of the density", "program": "our DFT code", "known_error": "In our tests on over 100 crystals, our DFT code's and VASP's mean charges of an element differed by 0.01 e in the median, and by about 0.3 e at most, in perchlorates, where our DFT code's match a calculation with all the electrons."}, "notes": ["Sites are numbered by element in the order of the structure's list, and are given only where an element's atoms differ by 0.05 e or more.", "A Bader charge is not an oxidation state: in a salt it's usually smaller, and in an alloy it also counts how the atoms share the space.", "Our own script averages the atoms' charges, and gives any maximum of the density on a bond between two like atoms of a non-metal or metalloid to those atoms.", "The values leave out spin–orbit coupling.", "The remaining notes are on the crystal's structure and ground state.", "Without a U, the gap in r²SCAN+rVV10 of a compound with moments on an open d shell can be several times too narrow.", "r²SCAN+rVV10 can choose the wrong magnetic order, or give one to a crystal that really has none."], "caution": "The crystal's structure or ground state is in some doubt; see the notes after the results.", "values": {"mean_charges_e": {"Cu": 1.25, "H": 0.63, "I": 2.69, "O": -1.14}, "charges_of_unlike_sites_e": {"O1": -1.2, "O2": -1.14, "O3": -1.12}, "mean_basin_volumes_Å3": {"Cu": 10.2, "H": 1.7, "I": 15.6, "O": 13.8}}, "structure": {"cell": {"a": 10.945, "b": 6.753, "c": 4.479}, "sites": [["Cu", "4a", 0, 0, 0], ["H", "4c", -0.0051, 0.25, 0.4107], ["I", "4c", 0.2397, 0.25, 0.0245], ["O", "4c", 0.0254, 0.25, 0.2042], ["O", "4c", 0.3797, 0.25, 0.8098], ["O", "8d", 0.1592, 0.051, 0.8149]], "relaxed_in": "r²SCAN+rVV10", "starting_structure": "a measured one from the Crystallography Open Database"}, "ground_state": {"method": "r²SCAN+rVV10", "program": "our DFT code", "energy_above_hull_meV_per_atom": 0, "magnetic_order": "antiferromagnetic"}, "notes_on_the_results": {"notes": ["The remaining notes are on the crystal's structure and ground state.", "Its cell's c ends 6% shorter than in the measured structure from which it began. The calculation leaves out thermal and zero-point expansion."]}, "run_times": {"this_property": ["Our DFT code, r²SCAN+rVV10 single point with Bader charges (28 atoms, 126 k-points, spin-polarised): 65 s on 16 vCPUs (AMD EPYC)."]}}